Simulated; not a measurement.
{"formula": "Bi2O2(TeO3)", "space_group": "Aem2", "property": "point defect", "of": {"defect": "Pb on Bi's site", "site": ["Bi", "4c", 0.3763, 0.25, 0.4822]}, "method": {"name": "HSE06 supercell at one k-point, with the atoms held where r²SCAN+rVV10 left them after a search in PBEsol, and corrected for its size", "program": "VASP 6.6.1, with our DFT code for the band gap and the permittivities, and pydefect 0.10.1 for the correction", "known_error": "Only two deep acceptors' levels were checked, which were 0.06 and 0.13 eV deeper than measured."}, "notes": ["Charges from +1 to −1 were calculated, in a supercell of 96 atoms whose images lie 11.5 Å apart. There, at one mean-value k-point, away from Γ, VASP relaxed nine defect structures with PBEsol, and then, with r²SCAN+rVV10, the best at each charge that the defect held. A relaxation stops, often at its first step in the second functional, once it is predicted to gain under 4 meV more in the first or 8 meV in the second, and that gain is counted. One that runs out of steps may have up to 50 meV left. The size correction (after Kumagai and Oba) uses a static permittivity of 17 to 51 by axis. Of three sites it is on the one that is lowest at a charge of −1, by 0.20 and 0.20 eV in PBEsol. Its other charges were started only there, and on another site its levels may differ.", "Spin–orbit coupling is left out, and could move a level in the 6p shell of Pb by half an eV or more, though hardly one in its 6s shell.", "Only the nearest neighbours are listed, so longer bonds may be left out.", "In such a compound of Bi, HSE06's gap may be too wide as well as too narrow, and the levels' depths err with it.", "The remaining notes are on the crystal's structure and ground state.", "Without spin–orbit coupling, a wide gap in r²SCAN+rVV10 of an oxide of Bi is typically within about 10% of the measured edge of absorption."], "caution": "Some of these results are doubtful; see the notes after them.", "structure": {"cell": {"a": 11.542, "b": 16.442, "c": 5.497}, "sites": [["Bi", "4c", 0.1208, 0.25, 0], ["Bi", "4c", 0.3763, 0.25, 0.4822], ["Bi", "8d", 0.1088, 0.085, 0.4682], ["Te", "8d", 0.3685, 0.0797, 0.9602], ["O", "4a", 0, 0, 0.2671], ["O", "4c", 0.2095, 0.25, 0.3492], ["O", "8d", 0.0186, 0.1606, 0.1884], ["O", "8d", 0.2349, 0.0454, 0.1216], ["O", "8d", 0.2965, 0.1593, 0.7682], ["O", "8d", 0.4336, 0.1449, 0.2061]], "relaxed_in": "r²SCAN+rVV10", "starting_structure": "a measured one from the Crystallography Open Database"}, "values": {"host_band_gap_eV": 3.14, "stable_charges": null, "transition_levels": [{"charges": "+1/-1", "above_valence_band_eV": null, "below_conduction_band_eV": null}]}, "ground_state": {"method": "r²SCAN+rVV10", "program": "our DFT code", "energy_above_hull_meV_per_atom": 0, "magnetic_order": "none"}, "notes_on_the_results": {"notes": ["VASP then ran HSE06 on four of the defect's structures and on the perfect cell, with the atoms held. Those are the states that were stable in r²SCAN or might become so, and the hybrid hasn't tested any other charge. The valence-band top is the perfect cell's highest level, moved by r²SCAN's step from its k-point to the true top, and the gap of 3.1 eV is HSE06's by our DFT code. These values leave out spin–orbit coupling, which narrows the ground state's gap by 0.07 eV.", "The study in r²SCAN has these doubts. At a charge of +1, but for the move of the valence-band top to HSE06's, holes are bound hardly more deeply than in the perfect crystal, if at all, and may lie on the host. So that charge isn't counted. Whether a charge more positive than −1 is stable isn't known, since that turns on an energy that this method can't give. The hybrid ran only on its structures, so a level beside a charge of +1 isn't settled here either.", "As the Fermi level rises through the gap, the defect's charge seems to go from +1 to −1. (+1/−1) isn't settled, and came out 0.77 eV above the valence-band top and 2.37 eV below the conduction-band bottom. It takes more than one electron at once, but there the charge 0 lies 0.09 eV higher, so near that a negative U isn't shown.", "Counting from the valence-band top, the study from r²SCAN+rVV10's energies, in the same gap, has (+1/−1) at 0.78 eV. Not all of that study's levels are settled.", "At a charge of −1, it has 5 O at 2.20 to 2.54 Å, where Bi had 5 O at 2.06 to 2.39 Å. At a charge of +1, it has 6 O at 2.09 to 2.41 Å, where Bi had 5 O at 2.06 to 2.39 Å."]}, "run_times": {"this_property": ["Our DFT code, r²SCAN single point (32 atoms, 24 k-points): 40 s on 4 vCPUs (Intel Xeon 6975P-C).", "Our DFT code, r²SCAN single point (32 atoms, 96 k-points): 19 s on 16 vCPUs (AMD EPYC).", "Our DFT code, r²SCAN single point with band energies, 3 runs (32 atoms): from 35 s (48 k-points, bands at 4 k-points) to 1.9 min (24 k-points, bands at 28 k-points) on 4 vCPUs, summing to 3.4 min.", "Our DFT code, HSE06 single point with band energies (32 atoms, 24 k-points, bands at 1 k-point): 2.4 min on 32 vCPUs (AMD EPYC).", "Our DFT code, r²SCAN DFPT Γ-point phonons, permittivity and Born charges with their ground state (32 atoms, 45 k-points, further k-points of its own for the field's response): 11 s on one H100 GPU.", "Our DFT code, r²SCAN DFPT Γ-point phonons with their ground state (32 atoms, 120 k-points): 6.2 min on 16 vCPUs (AMD EPYC).", "pydefect, finite-size charge corrections, 17 runs: 2 to 5 s each on 4 vCPUs (AMD EPYC), summing to 56 s.", "Its runs, timed or not, include those on the perfect crystal, and the semilocal search for the defect's structures."]}}